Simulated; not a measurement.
{"property": "core-level binding energies and their shifts (XPS)", "surface": "bare β-Ga₂O₃(010)", "species": "The face's own top atoms, with nothing added.", "structure_from": "r²SCAN+rVV10 in our DFT code relaxed it.", "series": ["Core levels of bare oxides, changing the oxide", "Core levels of β-Ga₂O₃(010), changing how the surface is ended"], "slab": "The slab was cut from the bulk crystal, with 6 planes, of which the lowest 2 are held. Its back is bare and relaxed. Here its cell has 48 Ga and 72 O in all, on 1.37 nm². The clean face is metastable, as a rearranged form of a slab of 120 atoms lies about 1.2 eV lower in r²SCAN+rVV10.", "definition": "A binding energy is the energy that takes one electron out of that atom's core shell, with the other electrons relaxed and the nuclei held, as in the main line of an X-ray photoelectron spectrum (XPS). It counts from the clean face's vacuum level, with the substrate's own lines held where they are on the clean face, as spectra are aligned in practice. A measured spectrum counts from the sample's Fermi level, and so lies several eV lower, so it's the distances between the lines here, the substrate's included, that compare with one. A shift is this line less the other, so that a positive one is a higher binding energy. Its initial-state part is the change in the depth of the shell's Kohn–Sham level without a hole, and its final-state part is the rest, which is negative where the hole is better screened. Satellites, multiplets and vibrations are left out.", "method": "Plane-wave PAW DFT in VASP 6.6.1, in r²SCAN, HSE06 and PBEsol, all on that one structure, with a cutoff of 450 eV, real-space projectors, Gaussian smearing of 0.05 eV, the Γ point, and the Coulomb kernel cut off across the vacuum. The PAW files are Ga_d and O. Each energy is the difference of two self-consistent total energies, with and without the hole (ΔSCF). The hole is spherical and has no spin, and the rest of the core is frozen. The runs have no spin. The electron leaves the slab. Our own classical correction turns the thin slab, with a hole in every cell, into a thick solid with one hole. It treats the hole as a charge in a layered dielectric (after Komsa and Pasquarello, Phys. Rev. Lett. 110, 095505, 2013), whose permittivity is the slab's own answer to a field in r²SCAN. With a hole the bands' fillings are held, with few or no empty bands, so VASP's warnings of too few bands and of their order are expected. The energy is minimised until a step gains under 3 meV, or for at most 16 steps (twice, if those still gain over 30), in PBEsol from the ground state's orbitals, and then in each other functional from the last one's. That aims at the state which grows out of the ground state, though where the hole pulls an empty level down, electrons can drift into it. Charges are Bader's, from critic2, and count the hole's own. They're only a rough guide to a shift, since a hole makes its atom's basin swell, and the border between two atoms of one element moves easily. A bond here is a distance within about 0.4 Å of the sum of two covalent radii.", "scale": "The calculation gives only differences, so each functional is made to match one measured line of each element, which no shift depends on: O 1s at 539.9 eV in H2O gas (as given by Ozaki et al., 2016); Ga 2p3/2 at 1116.4 eV from the Fermi level in gallium (as given by the X-Ray Data Booklet), with HSE06 made to match r²SCAN on GaMe3 gas instead. ", "known_errors": "Our lab check was on OH, water and small molecules on oxides, half of them on TiO₂. r²SCAN missed 14 measured shifts between two lines of one element in one sample by 0.30 eV on average, or 11% of their mean size (HSE06 by 0.31 eV and PBEsol by 0.29 eV), and by 1.1 at most, and had the right sign in 14 of the 14 of 0.2 eV or more. It missed 4 distances between lines of unlike elements by 0.34 eV on average, or 0.16% (HSE06 by 0.26 eV and PBEsol by 0.53 eV), and by 0.5 at most. That met our own marks. It had no case like this one, with such a species on this sort of substrate, so these values' errors may be larger. The scale of Ga is set in a metallic crystal, and carries over to other materials less well. On such scales r²SCAN's binding energies of gases were off from measurements by -0.1 to +0.1 eV for Sn, -1.2 to -0.3 eV for Ti, -1.1 to -0.3 eV for Cr, +0.3 to +0.4 eV for Fe and +0.2 to +0.9 eV for Co (at most 0.3%), and no other element was tested. A distance between such a line and another element's has that error too, and shifts between like compounds should be surer. On the molecules by which we chose the PAW files, r²SCAN's shifts differed on average from those of all-electron PySCF, whose whole core relaxes, by 0.03 eV for O (2%; 8 molecules; 0.05 eV in the final-state part alone) and 0.04 eV for Ga (2%; 4 molecules; 0.29 eV in the final-state part alone). In tests on a few insulators and semiconductors, a line moved by 0.03 eV on average and 0.16 at most with the holes twice as far apart, at the same coverage (21 holes, in PBEsol); by 0.03 eV on average and 0.10 at most with a thicker slab (9 holes, in PBEsol); by 0.01 eV on average and 0.08 at most with a finer k-mesh (15 holes, in PBEsol); by 0.03 eV on average and 0.13 at most with a cutoff of 600 eV and exact projectors (9 holes, in r²SCAN). Between our thin slabs of one compound, the distance of the substrate's own lines from each other varies by up to about 0.4 eV (0.7 in SrTiO₃). A line also depends on its structure: bonds 0.02 Å shorter moved one molecule's Hf 4f by 0.22 eV.", "substrate": {"about": "Its own lines are of a hole on one atom near the clean slab's middle, which is only 4 Å under its outermost atoms, moved by their initial-state shifts to the mean of that element's atoms there.", "binding_energy_eV": {"Ga 2p3/2": {"r²SCAN": 1123.11, "HSE06": 1123.21, "PBEsol": 1122.89}, "O 1s": {"r²SCAN": 536.34, "HSE06": 536.29, "PBEsol": 536.42}}, "standard_deviation_of_those_atoms'_levels_in_r²SCAN_eV": {"Ga": 0.11, "O": 0.21}, "electronic_permittivity_in_the_slab's_middle_in_r²SCAN": 3.9}, "lines": [{"line": "O 1s", "atom": "O1", "which_is": "O bonded to 2 Ga", "atoms_like_it_with_itself": 8, "bond_lengths_ang": {"Ga": [1.77, 1.81]}, "height_over_the_clean_face's_outermost_heavy_atom_ang": 0.0, "binding_energy_eV": {"r²SCAN": 535.48, "HSE06": 535.42, "PBEsol": 535.62}, "shifts": [{"from": "the substrate's own line", "eV": {"r²SCAN": -0.86, "HSE06": -0.87, "PBEsol": -0.8}, "initial-state_part_in_r²SCAN_eV": -0.88, "final-state_part_in_r²SCAN_eV": 0.02}], "in_r²SCAN": {"bader_charge_without_and_with_the_hole_e": [-1.2, -0.72], "range_of_the_like_atoms'_initial-state_shifts_from_this_one_eV": [0.0, 0.06], "correction_for_the_hole's_images_already_included_eV": 2.1}}, {"line": "Ga 2p3/2", "atom": "Ga2", "which_is": "Ga bonded to 3 O", "atoms_like_it_with_itself": 4, "bond_lengths_ang": {"O": [1.73, 1.79, 1.83]}, "height_over_the_clean_face's_outermost_heavy_atom_ang": -0.4, "binding_energy_eV": {"r²SCAN": 1123.61, "HSE06": 1123.72, "PBEsol": 1123.39}, "shifts": [{"from": "the substrate's own line", "eV": {"r²SCAN": 0.5, "HSE06": 0.51, "PBEsol": 0.5}, "initial-state_part_in_r²SCAN_eV": 0.53, "final-state_part_in_r²SCAN_eV": -0.03}], "in_r²SCAN": {"bader_charge_without_and_with_the_hole_e": [1.8, 2.15], "correction_for_the_hole's_images_already_included_eV": 2.08}}, {"line": "O 1s", "atom": "O3", "which_is": "O bonded to 3 Ga", "atoms_like_it_with_itself": 4, "bond_lengths_ang": {"Ga": [1.79, 1.88, 2.13]}, "height_over_the_clean_face's_outermost_heavy_atom_ang": 0.0, "binding_energy_eV": {"r²SCAN": 536.66, "HSE06": 536.64, "PBEsol": 536.78}, "shifts": [{"from": "the substrate's own line", "eV": {"r²SCAN": 0.32, "HSE06": 0.35, "PBEsol": 0.36}, "initial-state_part_in_r²SCAN_eV": 0.39, "final-state_part_in_r²SCAN_eV": -0.07}], "in_r²SCAN": {"bader_charge_without_and_with_the_hole_e": [-1.23, -0.75], "correction_for_the_hole's_images_already_included_eV": 2.11}}, {"line": "Ga 2p3/2", "atom": "Ga4", "which_is": "Ga bonded to 4 O", "atoms_like_it_with_itself": 4, "bond_lengths_ang": {"O": [1.77, 1.88, 1.9, 1.92]}, "height_over_the_clean_face's_outermost_heavy_atom_ang": -0.4, "binding_energy_eV": {"r²SCAN": 1123.31, "HSE06": 1123.4, "PBEsol": 1123.13}, "shifts": [{"from": "the substrate's own line", "eV": {"r²SCAN": 0.2, "HSE06": 0.18, "PBEsol": 0.23}, "initial-state_part_in_r²SCAN_eV": 0.18, "final-state_part_in_r²SCAN_eV": 0.02}], "in_r²SCAN": {"bader_charge_without_and_with_the_hole_e": [1.87, 2.24], "correction_for_the_hole's_images_already_included_eV": 2.07}}, {"line": "Ga 2p3/2", "atom": "Ga5", "which_is": "Ga bonded to 6 O", "atoms_like_it_with_itself": 4, "bond_lengths_ang": {"O": [1.85, 1.96, 1.98, 2.01, 2.13, 2.21]}, "height_over_the_clean_face's_outermost_heavy_atom_ang": -1.5, "binding_energy_eV": {"r²SCAN": 1123.1, "HSE06": 1123.21, "PBEsol": 1122.89}, "shifts": [{"from": "the substrate's own line", "eV": {"r²SCAN": -0.01, "HSE06": 0.0, "PBEsol": -0.01}, "initial-state_part_in_r²SCAN_eV": -0.11, "final-state_part_in_r²SCAN_eV": 0.1}], "in_r²SCAN": {"bader_charge_without_and_with_the_hole_e": [1.97, 2.36], "correction_for_the_hole's_images_already_included_eV": 2.02}}, {"line": "O 1s", "atom": "O6", "which_is": "O bonded to 4 Ga", "atoms_like_it_with_itself": 4, "bond_lengths_ang": {"Ga": [1.88, 1.92, 2.01, 2.17]}, "height_over_the_clean_face's_outermost_heavy_atom_ang": -1.7, "binding_energy_eV": {"r²SCAN": 536.5, "HSE06": 536.44, "PBEsol": 536.61}, "shifts": [{"from": "the substrate's own line", "eV": {"r²SCAN": 0.16, "HSE06": 0.15, "PBEsol": 0.18}, "initial-state_part_in_r²SCAN_eV": 0.27, "final-state_part_in_r²SCAN_eV": -0.11}], "in_r²SCAN": {"bader_charge_without_and_with_the_hole_e": [-1.3, -0.81], "correction_for_the_hole's_images_already_included_eV": 2.02}}, {"line": "Ga 2p3/2", "atom": "Ga7", "which_is": "Ga bonded to 4 O", "atoms_like_it_with_itself": 4, "bond_lengths_ang": {"O": [1.81, 1.85, 1.88, 1.88]}, "height_over_the_clean_face's_outermost_heavy_atom_ang": -1.5, "binding_energy_eV": {"r²SCAN": 1122.93, "HSE06": 1122.99, "PBEsol": 1122.76}, "shifts": [{"from": "the substrate's own line", "eV": {"r²SCAN": -0.18, "HSE06": -0.22, "PBEsol": -0.14}, "initial-state_part_in_r²SCAN_eV": -0.18, "final-state_part_in_r²SCAN_eV": 0.0}], "in_r²SCAN": {"bader_charge_without_and_with_the_hole_e": [1.89, 2.29], "correction_for_the_hole's_images_already_included_eV": 2.02}}, {"line": "O 1s", "atom": "O8", "which_is": "O bonded to 3 Ga", "atoms_like_it_with_itself": 8, "bond_lengths_ang": {"Ga": [1.85, 1.9, 1.98]}, "height_over_the_clean_face's_outermost_heavy_atom_ang": -1.7, "binding_energy_eV": {"r²SCAN": 536.18, "HSE06": 536.12, "PBEsol": 536.27}, "shifts": [{"from": "the substrate's own line", "eV": {"r²SCAN": -0.16, "HSE06": -0.17, "PBEsol": -0.15}, "initial-state_part_in_r²SCAN_eV": -0.09, "final-state_part_in_r²SCAN_eV": -0.07}], "in_r²SCAN": {"bader_charge_without_and_with_the_hole_e": [-1.3, -0.8], "range_of_the_like_atoms'_initial-state_shifts_from_this_one_eV": [0.0, 0.29], "correction_for_the_hole's_images_already_included_eV": 2.01}}], "agreement_of_the_functionals": {"shifts_whose_sign_they_agree_on": 7, "shifts_whose_sign_they_disagree_on": 0, "other_shifts_within_0.1_eV_of_zero_in_one_or_more": 1, "their_mean_span": "0.04 eV, or 13% of the shifts' mean size"}, "structure": {"about": "In Å, with z along the outward normal. The atoms with lines are numbered, and the slab's nearest atoms follow.", "cell_ang": [[11.595, 0.0, 0.0], [-2.913, 11.854, 0.0], [0.0, 0.0, 18.0]], "atoms": ["O1 0.00 0.00 0.00", "Ga2 1.41 -7.44 -0.35", "O3 2.83 -3.70 -0.02", "Ga4 2.91 -1.86 -0.39", "Ga5 1.32 -4.13 -1.46", "O6 1.51 -2.14 -1.67", "Ga7 -0.02 -1.05 -1.47", "O8 -1.54 -2.07 -1.71", "O -0.21 -7.94 0.02", "Ga -0.04 1.73 -0.39", "O 2.87 -0.13 0.00", "Ga 4.37 -4.55 -0.35", "O 2.95 -8.29 -0.02", "O 1.56 -6.07 -1.56", "O 0.19 -4.05 0.02", "O 0.03 -0.07 -3.07", "O 4.26 -2.07 -1.71", "Ga -2.89 -1.86 -0.39", "Ga -2.80 -1.97 -3.23", "O 0.14 -4.14 -3.05", "Ga 3.00 -1.97 -3.23", "O 2.77 -3.94 -3.11", "O -4.29 -2.14 -1.67", "O -2.97 -3.70 -0.02", "O -3.03 -3.94 -3.11", "O -2.97 -0.07 -3.07", "O -1.39 1.94 -1.71", "Ga -1.42 -4.54 -0.35", "O 2.83 -0.07 -3.07", "Ga 1.46 -7.00 -3.18", "O -2.92 -0.13 0.00", "O 1.36 2.00 -1.67"]}, "run_times": ["the ground state of a slab in VASP, in PBEsol and then r²SCAN and then HSE06, with its answer to a field (120 atoms): 4,106 s on 16 vCPUs (AMD EPYC).", "a core hole of a slab in VASP, in PBEsol and then r²SCAN and then HSE06, 10 runs (120 atoms): 1,440 to 1,804 s each on 16 vCPUs (AMD EPYC, Intel Xeon)."]}